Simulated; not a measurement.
{"formula": "SmPd2Si2", "space_group": "I4/mmm", "property": "Bader charges", "method": {"name": "r²SCAN, with Bader's analysis of the density", "program": "our DFT code", "known_error": "In our tests on ten compounds of lanthanides with 4f in the core, our DFT code's charge on the lanthanide was 0.03 to 0.08 e higher than VASP's, and no other element's differed by more."}, "notes": ["A Bader charge is not an oxidation state: in a salt it's usually smaller, and in an alloy it also counts how the atoms share the space.", "Our own script averages the atoms' charges, and gives any maximum of the density on a bond between two like atoms of a non-metal or metalloid to those atoms.", "Electrons between the atoms, as in an electride, count as an atom's unless the density has a maximum there.", "The remaining notes are on the crystal's structure and ground state.", "Sm is calculated as trivalent, with its 4f electrons held in the core, so their moment and levels are left out. Its PAW file is pslibrary's, regenerated with an added f projector that was set by agreement with VASP."], "caution": "The crystal's structure or ground state is in some doubt; see the notes after the results.", "values": {"mean_charges_e": {"Sm": 1.64, "Pd": -0.81, "Si": -0.01}, "mean_basin_volumes_Å3": {"Sm": 17.8, "Pd": 18.8, "Si": 15.7}}, "structure": {"cell": {"a": 4.189, "c": 9.897}, "sites": [["Sm", "2a", 0, 0, 0], ["Pd", "4d", 0, 0.5, 0.25], ["Si", "4e", 0, 0, 0.3811]], "relaxed_in": "r²SCAN", "starting_structure": "a calculated one from the Materials Project"}, "ground_state": {"method": "r²SCAN", "program": "our DFT code", "energy_above_hull_meV_per_atom": 0, "magnetic_order_without_4f_moments": "none"}, "notes_on_the_results": {"notes": ["The remaining notes are on the crystal's structure and ground state.", "Learned potentials relaxed some other structures of this formula and put them higher, and DFT didn't calculate them, so one may still be lower."]}, "run_times": {"this_property": ["Our DFT code, r²SCAN single point with Bader charges (5 atoms, 1,125 k-points): 16 s on 4 vCPUs (AMD EPYC)."]}}